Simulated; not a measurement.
{"formula": "TaMnCoGa", "space_group": "F-43m", "property": "phonon spectrum", "method": {"name": "harmonic phonons by finite displacements in r²SCAN", "program": "The DFT code for the forces and phonopy 4.13 for the interpolation, with our own scripts for the force constants and sums", "known_error": "In our tests of r²SCAN on insulators without moments, the highest optical frequency at Γ, without any longitudinal shift, was typically 1.3% from the measured one (91 crystals) and the entropy at 298 K 1.2% (62), with nine in ten within about 6 and 4%, but one soft polar mode was 30% too low."}, "notes": ["The force constants are from frozen waves at 6 distinct wavevectors, on a superlattice that is at least 11 Å across.", "The sums over the modes are given whether or not the crystal survives to each temperature, and leave out anharmonicity and thermal expansion.", "An instability between the calculated wavevectors could be missed, as could a weak one to a uniform strain.", "The Debye temperature is that of a Debye spectrum with the same mean frequency, and can lie far from the usual one, which rests on the sound waves.", "The dispersion's lines are in the reciprocal axes of the conventional cell, and run from Γ up to the wave that doubles the primitive cell. A point with * is interpolated, which is least sure for the lowest branches, and can make a real mode imaginary. Without the LO–TO splitting, its longitudinal modes may be too low at ζ = 0, and any interpolated point is less sure.", "The values leave out spin–orbit coupling.", "The remaining notes are on the crystal's structure and ground state.", "r²SCAN puts the magnetic metals Cr, Fe and Co too low in energy beside many of their compounds, so one that has been made can seem unstable, most of all where that element is among its competing phases.", "In an intermetallic compound, boride, carbide or silicide of a transition metal, the gap in r²SCAN can be too wide as well as too narrow."], "caution": "Some of these results are doubtful; see the notes after them.", "values": {"has_imaginary_modes": false, "highest_frequency_cm-1": 325, "optical_frequencies_at_gamma_cm-1": [192, 192, 192, 239, 239, 239, 292, 292, 292], "frequencies_at_zone_boundary_cm-1": {"L": [121, 121, 170, 170, 178, 206, 237, 237, 239, 277, 277, 304], "X": [134, 134, 143, 172, 172, 220, 220, 241, 246, 281, 281, 301]}, "dispersion_cm-1": {"(ζ, 0, 0)": {"ζ = 0": [0, 0, 0, 192, 192, 192, 239, 239, 239, 292, 292, 292], "ζ = 1/4*": [49, 49, 84, 190, 191, 191, 235, 235, 259, 289, 289, 296], "ζ = 1/2": [92, 92, 143, 184, 185, 185, 228, 228, 266, 284, 284, 320], "ζ = 3/4*": [124, 124, 149, 176, 176, 210, 222, 222, 256, 281, 281, 319], "ζ = 1": [134, 134, 143, 172, 172, 220, 220, 241, 246, 281, 281, 301]}, "(ζ, ζ, 0)": {"ζ = 0": [0, 0, 0, 192, 192, 192, 239, 239, 239, 292, 292, 292], "ζ = 1/4*": [68, 68, 110, 187, 189, 191, 234, 248, 257, 287, 287, 296], "ζ = 1/2": [106, 121, 148, 177, 196, 204, 232, 246, 252, 274, 280, 299], "ζ = 3/4*": [132, 138, 143, 171, 191, 212, 231, 235, 248, 274, 277, 303], "ζ = 1": [134, 134, 143, 172, 172, 220, 220, 241, 246, 281, 281, 301]}, "(ζ, ζ, ζ)": {"ζ = 0": [0, 0, 0, 192, 192, 192, 239, 239, 239, 292, 292, 292], "ζ = 1/8*": [45, 45, 70, 191, 191, 191, 241, 241, 246, 290, 290, 293], "ζ = 1/4*": [80, 80, 130, 186, 186, 190, 243, 243, 256, 285, 285, 296], "ζ = 3/8*": [107, 107, 167, 177, 177, 198, 240, 240, 248, 280, 280, 302], "ζ = 1/2": [121, 121, 170, 170, 178, 206, 237, 237, 239, 277, 277, 304]}}, "density_of_states": {"bin_width_cm-1": 20, "percent_of_modes": [0, 0, 0, 1, 2, 5, 9, 7, 7, 13, 5, 13, 11, 12, 7, 7, 0]}, "mean_frequency_cm-1": 210, "mean_frequency_by_element_cm-1": {"Ta": 152, "Mn": 264, "Co": 229, "Ga": 197}, "debye_temperature_of_the_mean_frequency_K": 404, "widest_gap_cm-1": 0, "zero_point_energy_meV_per_atom": 39.1, "vibrational_free_energy_meV_per_atom": {"50 K": 39, "100 K": 37, "200 K": 24, "298 K": 1, "600 K": -113, "1000 K": -322}, "vibrational_entropy_J_per_K_mol_atoms": {"50 K": 1.2, "100 K": 6.6, "200 K": 18.4, "298 K": 27.0, "600 K": 43.6, "1000 K": 56.2}, "isochoric_heat_capacity_J_per_K_mol_atoms": {"50 K": 3.7, "100 K": 12.5, "200 K": 20.5, "298 K": 22.8, "600 K": 24.4, "1000 K": 24.7}, "isochoric_specific_heat_at_298_K_J_per_g_K": 0.25, "mean_on_site_force_constant_N_per_m": {"Ta": 271, "Mn": 234, "Co": 188, "Ga": 168}, "rms_displacement_along_one_axis_at_298_K_Å": {"Ta": 0.05, "Mn": 0.054, "Co": 0.057, "Ga": 0.06}, "rms_displacement_along_one_axis_at_0_K_Å": {"Ta": 0.026, "Mn": 0.035, "Co": 0.036, "Ga": 0.036}}, "structure": {"cell": {"a": 5.894}, "sites": [["Ta", "4a", 0, 0, 0], ["Mn", "4c", 0.25, 0.25, 0.25], ["Co", "4d", 0.75, 0.75, 0.75], ["Ga", "4b", 0.5, 0.5, 0.5]], "relaxed_in": "r²SCAN", "starting_structure": "a calculated one from the Open Quantum Materials Database"}, "ground_state": {"method": "r²SCAN", "program": "dft", "energy_above_hull_meV_per_atom": 139, "magnetic_order": "none"}, "notes_on_the_results": {"notes": ["With so small a gap the electrons are smeared by 0.15 eV, as a metal's are, which can put some of them across it.", "The band gap in r²SCAN is too small for Born charges, so the LO–TO splitting is left out near Γ, and the top of each band of modes may be too low. So may the highest frequency, and any gap between the bands may be too wide or not be real.", "The zone's boundary is listed only where a wave doubles the cell. The softest mode there has 85% of its kinetic energy on Ta, and moves the atoms mostly across the wavevector. Ta moves furthest.", "The spectrum has no gap wider than 6 cm⁻¹."]}, "run_times": {"this_property": ["r²SCAN single point (4 atoms, 3,456 k-points): 18 s on 4 vCPUs (AMD EPYC).", "r²SCAN single point, 18 runs: from 26 s (4 atoms, 3,456 k-points) to 1.8 min (16 atoms, 864 k-points) on 16 vCPUs, summing to 20 min.", "phonopy, phonon spectrum and thermal properties from given force constants (4 atoms): 2 s on 4 vCPUs (AMD EPYC).", "phonopy, phonon density of states from given force constants (4 atoms): 2 s on 4 vCPUs (AMD EPYC).", "phonopy, phonon dispersion from given force constants (4 atoms): 2 s on 4 vCPUs (AMD EPYC).", "Together these used 5.2 vCPU-hours."]}}